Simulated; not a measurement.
{"formula": "CaTi2F10", "space_group": "C2", "property": "electronic permittivity and Born charges", "method": {"name": "HSE06 perturbation theory, with the ions held, on the structure from r²SCAN", "program": "dft", "known_error": "In our tests of HSE06 on 19 crystals without moments, the electronic permittivity was typically 2% from the measured one, and at worst 35% too low."}, "notes": ["The indices and the reflectance, at normal incidence, hold well below the gap and above the vibrations, and the polarisability is by Clausius and Mossotti's relation. A single permittivity is a mean over directions, and the single index and the reflectance follow from the mean electronic permittivity. The principal indices are listed lowest first, and the birefringence is their spread.", "Tensors have x along a and y in the plane of a and b, and a Born tensor is that of the atom at its site's listed position, with a row for each direction of the field. An element's sites are numbered in the structure's order.", "The structure's stability wasn't tested in HSE06.", "The remaining notes are on the crystal's structure and ground state.", "The gap of a halide in r²SCAN is typically 25 to 35% too narrow, by our tests."], "values": {"electronic_permittivity": 2.09, "refractive_index": 1.44, "principal_refractive_indices": [1.434, 1.449, 1.452], "birefringence": 0.018, "reflectance_below_the_gap": 0.033, "electronic_polarisability_Å3_per_formula_unit": 13.0, "electronic_permittivity_tensor": [[2.09, 0, 0.02], [0, 2.1, 0], [0.02, 0, 2.07]], "born_charges_e": [{"site": "Ca", "mean": 2.6, "tensor": [[2.63, 0, 0.19], [0, 2.89, 0], [0.18, 0, 2.28]]}, {"site": "Ti", "mean": 4.42, "tensor": [[4.4, -0.09, -0.13], [0.09, 4.23, -0.12], [-0.14, 0.12, 4.63]]}, {"site": "F1", "mean": -1.23, "tensor": [[-0.85, 0, 0.84], [0, -0.71, 0], [0.78, 0, -2.14]]}, {"site": "F2", "mean": -1.35, "tensor": [[-1.07, 0, 1.07], [0, -0.45, 0], [1.17, 0, -2.54]]}, {"site": "F3", "mean": -1.16, "tensor": [[-0.64, -0.31, 0.13], [-0.29, -2.04, 0.52], [0.12, 0.43, -0.79]]}, {"site": "F4", "mean": -1.1, "tensor": [[-0.64, 0.04, 0.09], [-0.02, -1.89, 0.32], [0.11, 0.19, -0.76]]}, {"site": "F5", "mean": -0.95, "tensor": [[-1.42, 0.1, -0.49], [0.06, -0.52, 0.03], [-0.5, 0.03, -0.9]]}, {"site": "F6", "mean": -1.22, "tensor": [[-2.05, -0.16, -0.66], [-0.12, -0.64, -0.07], [-0.64, -0.06, -0.98]]}]}, "structure": {"cell": {"a": 9.067, "b": 6.547, "c": 7.738, "beta": 117.09}, "sites": [["Ca", "2a", 0, 0, 0], ["Ti", "4c", 0.0096, 0.4609, 0.258], ["F", "2a", 0, 0.3993, 0], ["F", "2b", 0, 0.5029, 0.5], ["F", "4c", 0.0189, 0.7309, 0.1954], ["F", "4c", 0.0181, 0.181, 0.7515], ["F", "4c", 0.2275, 0.44, 0.3844], ["F", "4c", 0.2238, 0.4902, 0.862]], "relaxed_in": "r²SCAN", "starting_structure": "a calculated one from the Materials Project"}, "ground_state": {"method": "r²SCAN", "program": "dft", "energy_above_hull_meV_per_atom": 38, "magnetic_order": "none"}, "notes_on_the_results": {"notes": ["The remaining notes are on the crystal's structure and ground state.", "The crystal lies 38 meV per atom above another structure of this formula, one from our own calculations in space group Pban."]}, "run_times": {"this_property": ["HSE06 single point (13 atoms, 16 k-points): 11 s on 16 vCPUs (Intel Xeon).", "HSE06 DFPT permittivity and Born charges with their ground state (13 atoms, 16 k-points, further k-points of its own for the field's response): 40 s on 16 vCPUs (Intel Xeon).", "Together these used 14 vCPU-minutes."]}}